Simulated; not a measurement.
{"formula": "TbPdAs", "space_group": "Pnma", "property": "Seebeck coefficient against doping and temperature", "of": {"carriers": "holes"}, "method": {"name": "Boltzmann equation at a constant relaxation time, on r²SCAN's bands with spin–orbit coupling", "program": "VASP 6.6.1 and BoltzTraP2 26.3.1", "known_error": "In our tests on six undoped semimetals at 300 K, it had the wrong sign in four, and missed the measured coefficients by 9 to 177 μV/K. In later tests with our DFT code on ScAs and WSi₂, whose bands overlap by over 1 eV, it had the right signs, and missed their small coefficients by up to 7 μV/K. In our tests on 18 doped crystals with gaps under 1 eV in r²SCAN, it missed 76 measured coefficients by 24 μV/K in the median, and nine in ten by under 100."}, "notes": ["The bands are VASP's, with its own PAW files, since our DFT code can't give spin–orbit coupling with the PAW files that we made to hold 4f in the core. So their gap without the coupling can differ from the ground state's.", "BoltzTraP2 interpolated the bands from 561 k-points that symmetry leaves distinct, and misses further points near the edges by about 1 meV.", "Each mass is that of one parabolic band with as many holes and the same conductivity or Seebeck coefficient. Those are of the holes alone, and count the undoped crystal's own among them.", "The values without an axis are for grains of all orientations side by side.", "While one sign of carrier conducts, the coefficient depends on how the relaxation time changes with energy, and not on its length. The second set of values has scattering in proportion to the density of states, which in doped crystals missed measurements by more, nearly always falling short, and sometimes had the wrong sign. Among undoped semimetals it had the measured sign in CoSi, NbP, NbAs, TaAs and ScAs, but on r²SCAN's bands not in Fe₂VAl.", "Doping only moves the Fermi level in the static crystal's bands, which is crude at 10²¹ per cm³. Phonon drag and polarons are left out, and whether the crystal can be so doped or so heated isn't calculated.", "The remaining notes are on the crystal's structure and ground state.", "Tb is calculated as trivalent, with its 4f electrons held in the core, so their moment and levels are left out. Its PAW file is pslibrary's, regenerated with an added f projector that was set by agreement with VASP."], "caution": "Some of these results are doubtful; see the notes after them.", "structure": {"cell": {"a": 7.083, "b": 4.133, "c": 7.91}, "sites": [["Tb", "4c", 0.0297, 0.25, 0.1936], ["Pd", "4c", 0.144, 0.25, 0.5631], ["As", "4c", 0.2488, 0.25, 0.8811]], "relaxed_in": "r²SCAN", "starting_structure": "a calculated one from the Materials Project"}, "values": {"net_doping_per_cm3": [1e+18, 1e+19, 1e+20, 1e+21], "seebeck_coefficient_microvolt_per_K": {"300 K": [13, 69, 54, null], "600 K": [-6, 9, 73, 34], "900 K": [-21, -14, 40, 56]}, "seebeck_coefficient_with_scattering_by_density_of_states_microvolt_per_K": {"300 K": [19, 19, 12, null], "600 K": [32, 31, 30, -50], "900 K": [39, 38, 36, -41]}, "seebeck_coefficient_by_axis_microvolt_per_K": {"a": {"300 K": [67, 85, 40, null], "600 K": [-25, -8, 62, 68], "900 K": [-62, -54, 18, 102]}, "b": {"300 K": [38, 83, 55, null], "600 K": [28, 41, 78, 26], "900 K": [16, 21, 58, 44]}, "c": {"300 K": [-64, 19, 57, null], "600 K": [-68, -49, 65, 37], "900 K": [-74, -66, 9, 56]}}, "conductivity_over_relaxation_time_1e18_per_ohm_m_s": {"300 K": [3.2, 3.7, 12, null], "600 K": [7.5, 7.6, 11, 36], "900 K": [12, 12, 14, 35]}, "conductivity_over_relaxation_time_by_axis_1e18_per_ohm_m_s": {"a": {"300 K": [1.1, 1.5, 3.8, null], "600 K": [2.6, 2.6, 3.7, 13], "900 K": [4.5, 4.4, 4.6, 14]}, "b": {"300 K": [5.8, 7.0, 23, null], "600 K": [13, 14, 22, 61], "900 K": [21, 21, 25, 59]}, "c": {"300 K": [2.7, 2.6, 8.4, null], "600 K": [6.6, 6.5, 8.4, 33], "900 K": [11, 11, 11, 31]}}, "undoped_seebeck_coefficient_microvolt_per_K": {"300 K": 5, "600 K": -8, "900 K": -22}, "undoped_seebeck_coefficient_with_scattering_by_density_of_states_microvolt_per_K": {"300 K": 19, "600 K": 32, "900 K": 39}, "undoped_seebeck_coefficient_by_axis_microvolt_per_K": {"a": {"300 K": 63, "600 K": -27, "900 K": -62}, "b": {"300 K": 31, "600 K": 26, "900 K": 16}, "c": {"300 K": -73, "600 K": -70, "900 K": -75}}, "undoped_conductivity_over_relaxation_time_1e18_per_ohm_m_s": {"300 K": 3.2, "600 K": 7.5, "900 K": 12}, "undoped_conductivity_over_relaxation_time_by_axis_1e18_per_ohm_m_s": {"a": {"300 K": 1.1, "600 K": 2.6, "900 K": 4.5}, "b": {"300 K": 5.7, "600 K": 13, "900 K": 21}, "c": {"300 K": 2.7, "600 K": 6.6, "900 K": 11}}, "undoped_carriers_of_each_sign_per_cm3": {"300 K": 7.5e+18, "600 K": 3.4e+19, "900 K": 8e+19}, "fermi_level_below_the_valence_band_top_eV": {"300 K": [0.03, 0.05, 0.15, null], "600 K": [0.05, 0.06, 0.14, 0.5], "900 K": [0.08, 0.08, 0.14, 0.47]}, "conductivity_mass_in_electron_masses": {"300 K": [0.12, 0.13, 0.24, null], "600 K": [0.21, 0.22, 0.28, 0.79], "900 K": [0.31, 0.31, 0.35, 0.81]}, "seebeck_mass_in_electron_masses": {"300 K": [0.35, 0.37, 0.4, null], "600 K": [0.41, 0.41, 0.41, 0.57], "900 K": [0.42, 0.42, 0.42, 0.64]}, "highest_power_factor_over_relaxation_time_1e10_W_per_m_K2_s": {"300 K": 4.9, "600 K": 6.7, "900 K": 11}, "doping_at_that_power_factor_per_cm3": {"300 K": 4e+19, "600 K": 1e+20, "900 K": 1e+21}, "seebeck_coefficient_at_that_power_factor_microvolt_per_K": {"300 K": 84, "600 K": 70, "900 K": 56}, "overlap_of_these_bands_eV": 0.03}, "ground_state": {"method": "r²SCAN", "program": "our DFT code", "energy_above_hull_meV_per_atom": 0, "magnetic_order_without_4f_moments": "none"}, "notes_on_the_results": {"notes": ["The undoped crystal's own electrons and holes change the coefficient by 10 μV/K or more up to 10¹⁹ per cm³ at 300 K, up to 10²⁰ at 600 K and up to 10²⁰ at 900 K, and the second set's often at heavier doping and lower temperature too. Those values, of which some even have their sign reversed, hang on the overlap, and on giving electrons and holes the same relaxation time. r²SCAN can close a real gap. In our DFT code and without spin–orbit coupling, HSE06 gives these bands no gap.", "The bands have an overlap of 0.03 eV, against an overlap of 0.07 eV without spin–orbit coupling. A narrow gap or an overlap can change much with the method, and these results with it. The 4f electrons of Tb are held in the core. That leaves out their moments, which would scatter the carriers, and their levels, which may lie in the gap and trap them.", "Within 0.3 eV of their top, the valence bands have maxima at a point near k = (0.28, 0, 0) (2 valleys) and at a point near k = (0, 0, 0.21) (2 valleys, 0.05 eV lower). Here k is in the reciprocal axes of the conventional cell. Valleys with a barrier of under 15 meV between them count as one.", "If the real crystal has a gap, even HSE06 may leave it too narrow or closed, since the structure was relaxed without one, which can move the bonds that set it.", "The undoped values hang on the overlap, and the coefficient above all on the assumption that electrons and holes have the same relaxation time. At 600 and 900 K the two sets disagree even in its sign, so the bands alone don't settle it.", "A null Seebeck coefficient at one doping is where the Fermi level would lie over 0.5 eV beyond the overlap, which wasn't calculated.", "The highest power factor is sought among the dopings of 10¹⁷ to 10²¹ per cm³ that give the coefficient the carriers' own sign, and leave the Fermi level within 0.5 eV of the overlap. At 900 K it is still rising at one of those limits. At 300, 600 and 900 K its coefficient is under 100 μV/K in size, so the carriers' own conduction of heat would leave a poor thermoelectric.", "The remaining notes are on the crystal's structure and ground state.", "The ground state's bands, in r²SCAN, touch or overlap only slightly, and that functional can close a real gap."]}, "run_times": {"this_property": ["VASP, r²SCAN single point, 2 runs (12 atoms): 2.0 min (24 k-points, light settings) and 5.3 min (90 k-points) on 4 vCPUs.", "VASP, r²SCAN single point with band energies (12 atoms, 90 k-points, bands at 499 k-points): 23 min on 16 vCPUs (AMD EPYC).", "VASP, r²SCAN+SOC single point with band energies, 5 runs (12 atoms, 90 k-points): from 29 min (bands at 40 k-points) to 81 min (bands at 186 k-points) on 16 vCPUs, summing to 4.7 h.", "BoltzTraP2, band interpolation and Boltzmann transport (12 atoms, 11 bands, 561 irreducible k-points): 17 s on 4 vCPUs (AMD EPYC).", "BoltzTraP2, band interpolation and search for valleys (12 atoms, 11 bands, 561 irreducible k-points): 15 s on 4 vCPUs (AMD EPYC).", "Together these used 81 vCPU-hours."]}}